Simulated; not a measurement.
{"formula": "Ti2Se", "space_group": "Pnnm", "property": "core-level shift in X-ray photoemission", "of": {"line": "Se 3d", "reference": "2H-NbSe₂, in space group 194"}, "method": {"name": "r²SCAN without spin–orbit coupling, with a core electron lifted to the Fermi level on one atom in a supercell of 144 atoms, and the valence electrons relaxed (ΔSCF). Our own script subtracts the reference crystal's result", "program": "VASP 6.6.1", "known_error": "Our only tests on magnets were ten lines of Fe, Co, Ni, NiO, Co₃Sn₂S₂, CuBi₂O₄ and VN (to which r²SCAN gives moments), of which divalent Cu's lay 1.5 eV below the measured one, and the others from 0.7 below to 0.4 above, while in ionic oxides without moments most lines were about 1 eV too high."}, "notes": ["The spins were started in the crystal's antiferromagnetic order. The reference, 2H-NbSe₂, is calculated with no moments allowed, so any shift includes what the moments themselves do.", "The sites of Se are numbered as the structure lists them, and a value without a site is the mean over its atoms.", "A positive shift is a higher binding energy than the reference's. The initial-state part is from the level's depth in the ground state, and the screening part is positive where the hole is screened less well than in the reference. Satellites, vibrations and surfaces are left out.", "The level's depth is from the crystal's own cell, and the screening part from two runs of the supercell with the same settings, with the hole and without. There the hole's atom is a species of its own, and the others may have softer PAW files.", "The reference was calculated at its measured structure."], "caution": "The crystal's structure or ground state is in some doubt; see the notes after the results.", "structure": {"cell": {"a": 11.722, "b": 14.488, "c": 3.439}, "sites": [["Ti", "4g", 0.0291, 0.1086, 0], ["Ti", "4g", 0.0867, 0.5765, 0], ["Ti", "4g", 0.3129, 0.7055, 0], ["Ti", "4g", 0.3554, 0.4795, 0], ["Ti", "4g", 0.3861, 0.9257, 0], ["Ti", "4g", 0.4069, 0.2382, 0], ["Se", "4g", 0.0662, 0.294, 0], ["Se", "4g", 0.1878, 0.8501, 0], ["Se", "4g", 0.2544, 0.0863, 0]], "relaxed_in": "r²SCAN", "starting_structure": "a measured one from the Crystallography Open Database"}, "values": {"binding_energy_from_the_fermi_level_eV": 55.39, "binding_energy_shift_eV": 2.29, "initial_state_part_eV": 2.05, "screening_part_eV": 0.25, "binding_energy_from_the_fermi_level_by_site_eV": {"Se1": 55.41, "Se2": 55.15, "Se3": 55.63}, "binding_energy_shift_by_site_eV": {"Se1": 2.31, "Se2": 2.05, "Se3": 2.53}, "initial_state_part_by_site_eV": {"Se1": 2.05, "Se2": 1.78, "Se3": 2.3}, "screening_part_by_site_eV": {"Se1": 0.26, "Se2": 0.26, "Se3": 0.23}, "counted_from": "the Fermi level", "reference_counted_from": "the Fermi level"}, "ground_state": {"method": "r²SCAN", "program": "our DFT code", "energy_above_hull_meV_per_atom": 0, "magnetic_order": "antiferromagnetic", "kind_of_order_is_decided_in_this_method": false}, "notes_on_the_results": {"notes": ["The remaining notes are on the crystal's structure and ground state.", "The magnetic order is undecided, since the lowest states are too close to rank with confidence. Only some starts reach its moments, and DFT often gives such a metal moments that the real one lacks, so this one's may not be real."]}, "run_times": {"this_property": ["VASP, r²SCAN ground state with its core levels, 2 runs: 56 s (6 atoms, 784 k-points) and 3.2 h (72 atoms, 90 k-points, spin-polarised) on 16 vCPUs (AMD EPYC).", "VASP, r²SCAN ΔSCF core-level binding energy from a ground state and a core-hole run, 4 runs: from 11 min (54 atoms, 3×3×3 k-mesh) to 5.7 h (144 atoms, 16 k-points, spin-polarised) on 16 vCPUs, summing to 15 h.", "Together these used 288 vCPU-hours.", "Its runs, timed or not, include those on its reference."]}}